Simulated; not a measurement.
{"formula": "EuYbPd2Pb4", "space_group": "Amm2", "property": "relaxed structure and formation energy", "method": {"name": "r²SCAN", "program": "dft", "known_error": "On alloys and other crystals with few anions or none in our tests, it missed measured formation enthalpies by 0.05 eV per atom and volumes by 1.5% on average. Its competing phases and elements may have used any of our builds. Put on one zero, their energies agreed within 0.13 meV per atom in nine of ten, but about one magnetic run in fifty ended in another state."}, "notes": ["The hull is built from a list of measured and predicted phases of these elements, in the same method. Most of those were relaxed by a learned potential and then loosely by DFT, which in a few left the potential's cell as it was.", "In our tests the cohesive energies of 22 transition metals missed by 0.4 eV per atom on average, and a compound carries its elements' errors in proportion.", "Without spin–orbit coupling, which lowers free atoms of Tl, Pb, Bi and Po, the cohesive energy is too high.", "The states at the Fermi level are averaged over about 0.1 eV.", "A label such as Pd1 counts that element's sites, in the structure's order.", "Our list of phases has no other structure of this formula, so none was compared.", "r²SCAN puts Eu's filled 4f levels too high, which narrows the gap of a compound of divalent Eu or closes it, and its volume can be 5% too small. r²SCAN binds trivalent Yb too weakly, by about 0.6 eV for each Yb atom beyond its usual error, and divalent YbCl₂ by 0.4, in our tests against measurement. It also puts Yb's filled 4f levels too high, which narrows the gap of a compound of divalent Yb or closes it.", "r²SCAN can choose the wrong magnetic order in a metal."], "caution": "Some of these results are doubtful; see the notes after them.", "structure": {"cell": {"a": 7.663, "b": 4.577, "c": 11.553}, "sites": [["Eu", "2a", 0, 0, 0], ["Yb", "2b", 0.5, 0, 0.1471], ["Pd", "2a", 0, 0, 0.2701], ["Pd", "2b", 0.5, 0, 0.8797], ["Pb", "4c", 0.2108, 0, 0.7135], ["Pb", "4c", 0.2936, 0, 0.4319]], "relaxed_in": "r²SCAN", "before_relaxation": {"source": "a calculated one from the Open Quantum Materials Database", "space_group": "Amm2", "cell": {"a": 7.815, "b": 4.591, "c": 11.405}, "sites": [["Eu", "2a", 0, 0, 0], ["Yb", "2b", 0.5, 0, 0.144], ["Pd", "2a", 0, 0, 0.2736], ["Pd", "2b", 0.5, 0, 0.8732], ["Pb", "4c", 0.2079, 0, 0.7121], ["Pb", "4c", 0.2941, 0, 0.4312]]}}, "values": {"formation_energy_eV_per_atom": -0.571, "energy_above_hull_meV_per_atom": 20, "cohesive_energy_eV_per_atom": 3.53, "band_gap_eV": 0.0, "states_at_fermi_level_per_eV_per_atom": 0.53, "unenhanced_sommerfeld_coefficient_mJ_per_K2_per_mol_of_atoms": 1.25, "density_g_per_cm3": 11.2, "volume_Å3_per_atom": 25.33, "magnetic_order": "antiferromagnetic", "kind_of_order_is_decided_in_this_method": false, "net_moment_μB_per_formula_unit": 0.0, "formation_energy_with_spin_orbit_eV_per_atom": -0.567, "band_gap_with_spin_orbit_eV": 0.0, "states_at_fermi_level_with_spin_orbit_per_eV_per_atom": 0.74, "dimensions_of_bonding": 3, "is_polar": true, "nearest_neighbours_Å": {"Pd–Pb": 2.85, "Yb–Pd": 3.09, "Eu–Pd": 3.12}, "neighbours": {"Eu": "3 Pd (1 at 3.12 and 2 at 3.51 Å) and 10 Pb (4 at 3.30, 2 at 3.68 and 4 at 3.73 Å)", "Yb": "3 Pd (1 at 3.09 and 2 at 3.53 Å) and 10 Pb (4 at 3.28, 2 at 3.65 and 4 at 3.73 Å)", "Pd1": "6 Pb (4 at 2.88 and 2 at 2.93 Å) and 3 Eu (1 at 3.12 and 2 at 3.51 Å)", "Pd2": "6 Pb (4 at 2.85 and 2 at 2.93 Å) and 3 Yb (1 at 3.09 and 2 at 3.53 Å)", "Pb1": "3 Pd (2 at 2.88 and 1 at 2.93 Å), 4 Pb (1 at 3.23, 1 at 3.31 and 2 at 3.47 Å), 2 Yb at 3.28 Å and 3 Eu (1 at 3.68 and 2 at 3.73 Å)", "Pb2": "3 Pd (2 at 2.85 and 1 at 2.93 Å), 4 Pb (1 at 3.16, 1 at 3.31 and 2 at 3.47 Å), 2 Eu at 3.30 Å and 3 Yb (1 at 3.65 and 2 at 3.73 Å)"}, "lowest_mixture_of_other_formulas": [{"formula": "Eu2Pd3Pb5", "space_group": "Cmc2_1", "share_of_atoms": 0.385, "formation_energy_eV_per_atom": -0.552, "structure_is_by_analogy": true}, {"formula": "YbPdPb", "space_group": "P-62m", "share_of_atoms": 0.375, "formation_energy_eV_per_atom": -0.738, "structure_is_from": "the Materials Project"}, {"formula": "EuPb3", "space_group": "Pm-3m", "share_of_atoms": 0.192, "formation_energy_eV_per_atom": -0.49, "structure_is_from": "the Materials Project"}, {"formula": "PdPb4", "space_group": "P4/nbm", "share_of_atoms": 0.048, "formation_energy_eV_per_atom": -0.153, "structure_is_by_analogy": true}], "energy_above_that_mixture_meV_per_atom": 20}, "notes_on_the_results": {"notes": ["DFT reaches this structure both by itself and after a learned potential has taken the relaxation's first steps. No distortion of lower symmetry was looked for, except any that an order of spins or orbitals brings, so the crystal may be unstable against one.", "The values with spin–orbit coupling rest on a further run, with no atom moved and the spins started along c. All the others leave it out. The coupling's change in the states at the Fermi level is only rough, above all near a band's edge, since its tetrahedra aren't corrected for the bands' curvature.", "The formation energy is relative to distorted bcc Eu (antiferromagnetic in r²SCAN), fcc Yb, fcc Pd (ferromagnetic in r²SCAN, unlike the real metal; the moments lower that metal by about 10 meV per Pd atom) and fcc Pb.", "The magnetic order is undecided, since the lowest states are too close to rank with confidence.", "Spin–orbit coupling's change in the states at the Fermi level is so large that it may come from a sharp peak in the density of states, and is then unreliable."]}, "run_times": {"relaxation_and_ground_state": ["The learned potential PET-OMat, first guess at the structure, which DFT may not use (8 atoms): 9 s on 4 vCPUs (AMD EPYC).", "r²SCAN single point, 6 runs (8 atoms, spin-polarised): from 11 s (48 k-points) to 23 s (320 k-points, light settings) on 4 vCPUs (AMD EPYC), summing to 1.7 min.", "r²SCAN single point, 8 runs (spin-polarised): from 15 s (16 atoms, 120 k-points, light settings) to 67 s (16 atoms, 288 k-points) on 16 vCPUs, summing to 4.4 min.", "r²SCAN relaxation, 5 runs (spin-polarised): from 25 s (8 atoms, 576 k-points, 4 steps) to 1.7 min (16 atoms, 288 k-points, 4 steps) on 16 vCPUs, summing to 4.2 min.", "r²SCAN single point with band energies (16 atoms, 288 k-points, bands at 112 k-points, spin-polarised): 2.1 min on 16 vCPUs (Intel Xeon).", "r²SCAN single point with density of states (16 atoms, 54 k-points, 432-point k-mesh for the density of states, spin-polarised): 80 s on 16 vCPUs (Intel Xeon).", "r²SCAN+SOC single point with density of states (16 atoms, 54 k-points, 432-point k-mesh for the density of states): 2.5 min on 16 vCPUs (Intel Xeon).", "Together these used 4.0 vCPU-hours."]}}